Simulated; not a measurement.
{"series": "Ions by the loss of X from InF2X, in the gas", "what_changes": "the ligand X", "about": "These values are gathered from the members' own records, and the series may have further members that aren't given here. A pair of members is compared in the methods that have both. The methods disagree on it if two put it in opposite orders, each by more than any stated margin, and it's otherwise too close to tell if one is within that margin. Signs are counted likewise. A percentage is null where the mean size is within the margin. Agreement between methods doesn't show that they're right.", "quantities": [{"quantity": "the threshold at 0 K of dissociative attachment, with the electron on what is lost, in eV", "methods_and_checks": ["A threshold is the least energy that an electron has to bring for the parts at rest, with no barrier or resonance calculated, and a negative one means that the step gives out energy. Single points in PySCF, in a triple-zeta basis with diffuse functions (quadruple zeta for CCSD(T)), on ωB97X-D3(BJ) structures, with a shared spin–orbit shift and, unless the value is vertical, zero-point energy. A member may never have been made. Each ion has the lowest form that any start reached. Other isomers weren't searched for, and may lie lower. Thresholds of attachment aren't checked against measurements."], "members": [{"member": "e⁻ + InHF2 → InF2 + H⁻ (X = H)", "ωB97M-V": 2.18, "PBE0-D3(BJ)": 2.19, "r²SCAN-D4": 2.1, "B2GP-PLYP-D3(BJ)": 2.31, "CCSD(T)": 2.23}, {"member": "e⁻ + InMeF2 → InF2 + CH3⁻ (X = Me)", "ωB97M-V": 2.7, "PBE0-D3(BJ)": 2.69, "r²SCAN-D4": 2.57, "B2GP-PLYP-D3(BJ)": 2.72, "CCSD(T)": 2.7}, {"member": "e⁻ + InF3 → InF2 + F⁻ (X = F)", "ωB97M-V": 1.02, "PBE0-D3(BJ)": 0.96, "r²SCAN-D4": 0.99, "B2GP-PLYP-D3(BJ)": 0.95, "CCSD(T)": 1.09}, {"member": "e⁻ + InF2Cl → InF2 + Cl⁻ (X = Cl)", "ωB97M-V": 0.03, "PBE0-D3(BJ)": 0.0, "r²SCAN-D4": -0.04, "B2GP-PLYP-D3(BJ)": 0.03, "CCSD(T)": 0.1}, {"member": "e⁻ + InF2Br → InF2 + Br⁻ (X = Br)", "ωB97M-V": -0.16, "PBE0-D3(BJ)": -0.18, "r²SCAN-D4": -0.24, "B2GP-PLYP-D3(BJ)": -0.13, "CCSD(T)": -0.11}, {"member": "e⁻ + InF2I → InF2 + I⁻ (X = I)", "ωB97M-V": -0.4, "PBE0-D3(BJ)": -0.4, "r²SCAN-D4": -0.47, "B2GP-PLYP-D3(BJ)": -0.29, "CCSD(T)": -0.35}, {"member": "e⁻ + InF2(NH2) → InF2 + NH2⁻ (X = NH2, amido)", "ωB97M-V": 2.23, "PBE0-D3(BJ)": 2.21, "r²SCAN-D4": 2.11, "B2GP-PLYP-D3(BJ)": 2.22, "CCSD(T)": 2.24}, {"member": "e⁻ + InF2(OH) → InF2 + OH⁻ (X = OH, hydroxo)", "ωB97M-V": 1.69, "PBE0-D3(BJ)": 1.66, "r²SCAN-D4": 1.63, "B2GP-PLYP-D3(BJ)": 1.64, "CCSD(T)": 1.72}], "agreement": {"margin": 0.05, "all methods": {"on_each_member's_sign": {"agree": 7, "disagree": 0, "too_close_to_tell": 1}, "on_each_pair's_order": {"agree": 27, "disagree": 0, "too_close_to_tell": 1}}, "PBE0-D3(BJ) against ωB97M-V": {"on_each_member's_sign": {"agree": 7, "disagree": 0, "too_close_to_tell": 1}, "on_each_pair's_order": {"agree": 27, "disagree": 0, "too_close_to_tell": 1}, "mean_difference": -0.02, "mean_absolute_difference_as_percent_of_the_mean_size": 1.7, "mean_absolute_difference_in_changes_between_members_as_percent_of_their_mean_size": 1.7}, "r²SCAN-D4 against ωB97M-V": {"on_each_member's_sign": {"agree": 7, "disagree": 0, "too_close_to_tell": 1}, "on_each_pair's_order": {"agree": 27, "disagree": 0, "too_close_to_tell": 1}, "mean_difference": -0.08, "mean_absolute_difference_as_percent_of_the_mean_size": 6.1, "mean_absolute_difference_in_changes_between_members_as_percent_of_their_mean_size": 2.6}, "B2GP-PLYP-D3(BJ) against ωB97M-V": {"on_each_member's_sign": {"agree": 7, "disagree": 0, "too_close_to_tell": 1}, "on_each_pair's_order": {"agree": 27, "disagree": 0, "too_close_to_tell": 1}, "mean_difference": 0.02, "mean_absolute_difference_as_percent_of_the_mean_size": 4.0, "mean_absolute_difference_in_changes_between_members_as_percent_of_their_mean_size": 5.7}, "CCSD(T) against ωB97M-V": {"on_each_member's_sign": {"agree": 7, "disagree": 0, "too_close_to_tell": 1}, "on_each_pair's_order": {"agree": 27, "disagree": 0, "too_close_to_tell": 1}, "mean_difference": 0.0413, "mean_absolute_difference_as_percent_of_the_mean_size": 3.2, "mean_absolute_difference_in_changes_between_members_as_percent_of_their_mean_size": 2.1}}}, {"quantity": "the threshold at 0 K of dissociative ionisation, in eV", "methods_and_checks": ["A threshold is the least energy that an electron has to bring for the parts at rest, with no barrier or resonance calculated, and a negative one means that the step gives out energy. Single points in PySCF, in a triple-zeta basis with diffuse functions (quadruple zeta for CCSD(T)), on ωB97X-D3(BJ) structures, with a shared spin–orbit shift and, unless the value is vertical, zero-point energy. A member may never have been made. Each ion has the lowest form that any start reached. Other isomers weren't searched for, and may lie lower. The check that follows covers only the members that are marked as within it. On 16 measured thresholds of dissociative ionisation (of halomethanes, three hydrides and three carbonyls), ωB97M-V is off by a mean of 0.25 eV (2.1%), which passes the limit of 3% that was set beforehand, as do its trends."], "members": [{"member": "e⁻ + InHF2 → InF2⁺ + H + 2 e⁻ (X = H)", "ωB97M-V": 11.93, "PBE0-D3(BJ)": 11.81, "r²SCAN-D4": 11.88, "B2GP-PLYP-D3(BJ)": 11.87, "CCSD(T)": 11.95}, {"member": "e⁻ + InMeF2 → InF2⁺ + CH3 + 2 e⁻ (X = Me)", "ωB97M-V": 11.74, "PBE0-D3(BJ)": 11.66, "r²SCAN-D4": 11.53, "B2GP-PLYP-D3(BJ)": 11.72, "CCSD(T)": 11.76}, {"member": "e⁻ + InF3 → InF2⁺ + F + 2 e⁻ (X = F)", "ωB97M-V": 13.34, "PBE0-D3(BJ)": 13.22, "r²SCAN-D4": 13.37, "B2GP-PLYP-D3(BJ)": 13.35, "CCSD(T)": 13.44}, {"member": "e⁻ + InF2Cl → InF2⁺ + Cl + 2 e⁻ (X = Cl)", "ωB97M-V": 12.61, "PBE0-D3(BJ)": 12.56, "r²SCAN-D4": 12.62, "B2GP-PLYP-D3(BJ)": 12.59, "CCSD(T)": 12.63}, {"member": "e⁻ + InF2Br → InF2⁺ + Br + 2 e⁻ (X = Br)", "ωB97M-V": 12.06, "PBE0-D3(BJ)": 12.12, "r²SCAN-D4": 12.19, "B2GP-PLYP-D3(BJ)": 12.16, "CCSD(T)": 12.15}, {"member": "e⁻ + InF2I → InF2⁺ + I + 2 e⁻ (X = I)", "ωB97M-V": 11.52, "PBE0-D3(BJ)": 11.61, "r²SCAN-D4": 11.63, "B2GP-PLYP-D3(BJ)": 11.67, "CCSD(T)": 11.6}, {"member": "e⁻ + InF2(NH2) → InF2⁺ + NH2 + 2 e⁻ (X = NH2, amido)", "ωB97M-V": 11.9, "PBE0-D3(BJ)": 11.79, "r²SCAN-D4": 11.74, "B2GP-PLYP-D3(BJ)": 11.91, "CCSD(T)": 11.96}, {"member": "e⁻ + InF2(OH) → InF2⁺ + OH + 2 e⁻ (X = OH, hydroxo)", "ωB97M-V": 12.39, "PBE0-D3(BJ)": 12.28, "r²SCAN-D4": 12.33, "B2GP-PLYP-D3(BJ)": 12.43, "CCSD(T)": 12.5}], "agreement": {"margin": 0.05, "all methods": {"on_each_member's_sign": {"agree": 8, "disagree": 0}, "on_each_pair's_order": {"agree": 26, "disagree": 1, "too_close_to_tell": 1}}, "PBE0-D3(BJ) against ωB97M-V": {"on_each_member's_sign": {"agree": 8, "disagree": 0}, "on_each_pair's_order": {"agree": 26, "disagree": 0, "too_close_to_tell": 2}, "mean_difference": -0.055, "mean_absolute_difference_as_percent_of_the_mean_size": 0.8, "mean_absolute_difference_in_changes_between_members_as_percent_of_their_mean_size": 13.8}, "r²SCAN-D4 against ωB97M-V": {"on_each_member's_sign": {"agree": 8, "disagree": 0}, "on_each_pair's_order": {"agree": 26, "disagree": 1, "too_close_to_tell": 1}, "mean_difference": -0.025, "mean_absolute_difference_as_percent_of_the_mean_size": 0.8, "mean_absolute_difference_in_changes_between_members_as_percent_of_their_mean_size": 21.7}, "B2GP-PLYP-D3(BJ) against ωB97M-V": {"on_each_member's_sign": {"agree": 8, "disagree": 0}, "on_each_pair's_order": {"agree": 26, "disagree": 0, "too_close_to_tell": 2}, "mean_difference": 0.0262, "mean_absolute_difference_as_percent_of_the_mean_size": 0.4, "mean_absolute_difference_in_changes_between_members_as_percent_of_their_mean_size": 12.0}, "CCSD(T) against ωB97M-V": {"on_each_member's_sign": {"agree": 8, "disagree": 0}, "on_each_pair's_order": {"agree": 27, "disagree": 0, "too_close_to_tell": 1}, "mean_difference": 0.0625, "mean_absolute_difference_as_percent_of_the_mean_size": 0.5, "mean_absolute_difference_in_changes_between_members_as_percent_of_their_mean_size": 6.7}}}, {"quantity": "the threshold at 0 K of dissociative attachment, with the electron on what remains, in eV", "methods_and_checks": ["A threshold is the least energy that an electron has to bring for the parts at rest, with no barrier or resonance calculated, and a negative one means that the step gives out energy. Single points in PySCF, in a triple-zeta basis with diffuse functions (quadruple zeta for CCSD(T)), on ωB97X-D3(BJ) structures, with a shared spin–orbit shift and, unless the value is vertical, zero-point energy. A member may never have been made. Each ion has the lowest form that any start reached. Other isomers weren't searched for, and may lie lower. Thresholds of attachment aren't checked against measurements."], "members": [{"member": "e⁻ + InHF2 → InF2⁻ + H (X = H)", "ωB97M-V": -0.23, "PBE0-D3(BJ)": -0.29, "r²SCAN-D4": -0.25, "B2GP-PLYP-D3(BJ)": -0.39, "CCSD(T)": -0.27}, {"member": "e⁻ + InMeF2 → InF2⁻ + CH3 (X = Me)", "ωB97M-V": -0.42, "PBE0-D3(BJ)": -0.44, "r²SCAN-D4": -0.59, "B2GP-PLYP-D3(BJ)": -0.54, "CCSD(T)": -0.47}, {"member": "e⁻ + InF3 → InF2⁻ + F (X = F)", "ωB97M-V": 1.19, "PBE0-D3(BJ)": 1.11, "r²SCAN-D4": 1.24, "B2GP-PLYP-D3(BJ)": 1.09, "CCSD(T)": 1.21}, {"member": "e⁻ + InF2Cl → InF2⁻ + Cl (X = Cl)", "ωB97M-V": 0.45, "PBE0-D3(BJ)": 0.46, "r²SCAN-D4": 0.5, "B2GP-PLYP-D3(BJ)": 0.33, "CCSD(T)": 0.4}, {"member": "e⁻ + InF2Br → InF2⁻ + Br (X = Br)", "ωB97M-V": -0.1, "PBE0-D3(BJ)": 0.02, "r²SCAN-D4": 0.06, "B2GP-PLYP-D3(BJ)": -0.1, "CCSD(T)": -0.07}, {"member": "e⁻ + InF2I → InF2⁻ + I (X = I)", "ωB97M-V": -0.64, "PBE0-D3(BJ)": -0.5, "r²SCAN-D4": -0.5, "B2GP-PLYP-D3(BJ)": -0.59, "CCSD(T)": -0.63}, {"member": "e⁻ + InF2(NH2) → InF2⁻ + NH2 (X = NH2, amido)", "ωB97M-V": -0.26, "PBE0-D3(BJ)": -0.31, "r²SCAN-D4": -0.39, "B2GP-PLYP-D3(BJ)": -0.35, "CCSD(T)": -0.26}, {"member": "e⁻ + InF2(OH) → InF2⁻ + OH (X = OH, hydroxo)", "ωB97M-V": 0.23, "PBE0-D3(BJ)": 0.17, "r²SCAN-D4": 0.21, "B2GP-PLYP-D3(BJ)": 0.17, "CCSD(T)": 0.28}], "agreement": {"margin": 0.05, "all methods": {"on_each_member's_sign": {"agree": 7, "disagree": 1}, "on_each_pair's_order": {"agree": 26, "disagree": 1, "too_close_to_tell": 1}}, "PBE0-D3(BJ) against ωB97M-V": {"on_each_member's_sign": {"agree": 7, "disagree": 0, "too_close_to_tell": 1}, "on_each_pair's_order": {"agree": 27, "disagree": 0, "too_close_to_tell": 1}, "mean_difference": 0.0, "mean_absolute_difference_as_percent_of_the_mean_size": 15.3, "mean_absolute_difference_in_changes_between_members_as_percent_of_their_mean_size": 14.3}, "r²SCAN-D4 against ωB97M-V": {"on_each_member's_sign": {"agree": 7, "disagree": 1}, "on_each_pair's_order": {"agree": 26, "disagree": 1, "too_close_to_tell": 1}, "mean_difference": 0.0075, "mean_absolute_difference_as_percent_of_the_mean_size": 21.0, "mean_absolute_difference_in_changes_between_members_as_percent_of_their_mean_size": 21.0}, "B2GP-PLYP-D3(BJ) against ωB97M-V": {"on_each_member's_sign": {"agree": 8, "disagree": 0}, "on_each_pair's_order": {"agree": 26, "disagree": 0, "too_close_to_tell": 2}, "mean_difference": -0.075, "mean_absolute_difference_as_percent_of_the_mean_size": 19.9, "mean_absolute_difference_in_changes_between_members_as_percent_of_their_mean_size": 12.0}, "CCSD(T) against ωB97M-V": {"on_each_member's_sign": {"agree": 8, "disagree": 0}, "on_each_pair's_order": {"agree": 27, "disagree": 0, "too_close_to_tell": 1}, "mean_difference": -0.00375, "mean_absolute_difference_as_percent_of_the_mean_size": 7.1, "mean_absolute_difference_in_changes_between_members_as_percent_of_their_mean_size": 6.9}}}]}